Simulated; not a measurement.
{"property": "hyperfine couplings of a paramagnetic defect, as ESR and ENDOR would see them", "host": "zinc-blende GaP", "formula": "GaP", "defect": "Ru on a site of Ga", "symbol": "Ru_Ga", "charge": -1, "spin_S": "1", "method": "Every coupling is calculated by DFT, and not measured, in the plane-wave PAW program VASP 6.6.1 (a patched build), with the tensors as in Szász, Hornos, Marsman and Gali (Phys. Rev. B 88, 075202). Each is under its method's name: the screened hybrid HSE06; DD-PBE0, an unscreened hybrid with a share of 1/ε∞ = 0.107 of exact exchange (with ε∞ from r²SCAN in our DFT code); the meta-GGA r²SCAN; or the GGA PBEsol. With less exact exchange a trapped carrier tends to spread further. The cell has 216 sites, on r²SCAN's lattice from our DFT code, with one mean-value k-point, a cutoff of 400 eV and the PAW files Ga_GW, P_GW and Ru_sv_GW. The starting structure and the spin came from an earlier search over sites, shapes and spins, in r²SCAN and HSE06 in our DFT code. HSE06 relaxed it at that spin, aiming at forces under 0.05 eV/Å. Each method was then made self-consistent at that one structure and spin, from HSE06's orbitals. To show the one k-point's error, which is probably smaller in the hybrids, PBEsol was also run on a 2×2×2 Monkhorst–Pack mesh. The contact term includes VASP's perturbative term for the core's polarisation at Ru, which VASP finds with a GGA's potential in every method. It leaves out the frozen core's polarisation at Ga and P. No quadrupole coupling is given for Ga, as the field gradient there depends too much on the PAW file or on spin–orbit coupling. No zero-field splitting is given, since this method can't give one for spins on heavier atoms or on separate anions. The calculation is scalar-relativistic, with no spin–orbit coupling, and so has no g shift and no orbital term. It has no vibrations either. Nuclear spins, moments and abundances are from EasySpin's table, after Stone (IAEA INDC(NDS)-0658 and 0650).", "lab_check": "For transition-metal guests' own nuclei, the method missed its check against 28 measured couplings: HSE06's median error in a coupling's size was 39%, with 8 within 30%. DD-PBE0's was 39%, r²SCAN's 51% and PBEsol's 48%. Even the 16 d³ and d⁵ ions of V to Fe, which have little orbital moment, were all too small in size in HSE06, by 30 to 57%. The 5 d⁷ and d⁸ ions of Co, Ni and Cu, whose orbital term is left out, were all too large, by 15 to 216%. For nuclei other than transition-metal guests' own, the method passed its check against 73 measured couplings of 45 centres: HSE06's median error in a coupling's size was 7%, with 65 within 30%. DD-PBE0's was 7%, r²SCAN's 10% and PBEsol's 19%. HSE06's median error in 16 measured quadrupole couplings' sizes was 8%, and 58 of 71 centres had the point group of their source's model. Signs weren't checked, and many of the measured values were read from abstracts or from others' tables. Another 8 measured centres have no finished calculation.", "known_error": "In tests in HSE06 on a few centres, the largest coupling of the atom with the most spin changed by up to 7% in a cell twice as large (5 centres, in SiC, AlN, Si₃N₄ and HfO₂), by up to 3% with a higher cutoff and finer grids (9 centres), and by under 1% when relaxed further (10). In the first two of those tests, weaker couplings changed by up to 11% and 6%. All of those were at the Γ point. For five more centres in smaller cells of InGaZnO₄, In₂O₃ and ZnO, three of them at a mean-value point, the higher cutoff and finer grids changed none by over 4%. In narrower gaps the spin reaches further, and the errors are larger: for Se⁺ in Si, in PBEsol, 512 sites on a mesh changed the nearest Si's coupling by about 20%, and a weaker one by over a factor of two. Each PAW file was tested on a few small radicals or free ions, against all-electron X2C in PySCF in the same functional, with the coupling's operator by our own code. Each isotope below has VASP's error in a for the worst test with s-like spin, and for the worst with pure p or d spin, whose a comes from polarisation alone, where there was such a test. Those errors are percentages of the all-electron HSE06 value, and a positive one lies on the side away from zero. With p or d spin, much of r²SCAN's and PBEsol's difference from HSE06 in a is this error in the core's treatment, so b and the atoms' spins compare the functionals more fairly. The field gradients weren't tested in that way. Quadrupole couplings of B, Zn, Ga, Ge and In may be somewhat off. Searching 47 defects again, with three times the random moves, found a state that was over 0.1 eV lower at 5 of their 154 stable charges (3%), all in oxides.", "definitions": "Couplings are for H = S·A·I, with the state's whole spin S, and include the sign of the isotope's magnetic moment. The isotropic part a is the contact term. The axial part b is half of the dipolar principal value of largest size, so an axial tensor has a + 2b along its axis and a − b across it. At g = 2, 28.0 MHz splits a line by 1 mT. Vzz is the electric field gradient's principal value of largest size, and η is |Vxx − Vyy|/|Vzz|. In the methods other than HSE06, b and Vzz are from the principal values whose axes lie nearest to HSE06's. An atom's spin is the net spin, in electrons, of all the space that is nearer to it than to any other atom, so a vacancy's is shared among its neighbours. The parts by angular momentum are those within its PAW sphere, which misses much of a diffuse orbital and can take in some of a neighbour's. Places are in Å from the defect's middle. They and the axes are in the Cartesian frame of the primitive cell below. A small v is a vacancy.", "notes": ["Another state, with S = 0, was relaxed too, and in HSE06 lies 0.04 eV above this one, which is too close to tell which is the ground state.", "Spin lies in the d shell of Ru. Except in high-spin d⁵ and octahedral d³, the missing orbital term can change its couplings by up to a factor of three, or even their sign.", "The quadrupole coupling of Ru may be somewhat off, through its PAW file."], "structure_in_HSE06": {"in_words": "One Ru lies on a 4-fold site of Ga, with 4 P at 2.27 to 2.32 Å.", "atoms_as_element_x_y_z_spin": ["Ru 0.00 0.00 0.00 1.14", "P -1.29 -1.32 1.32 0.02", "P 1.26 1.28 1.44 0.11", "P 1.26 -1.44 -1.28 0.11", "P -1.42 1.29 -1.29 0.11"]}, "spin_on_all_atoms_by_element": {"HSE06": {"Ga": 0.3, "P": 0.56, "Ru": 1.14}, "DD-PBE0": {"Ga": 0.33, "P": 0.65, "Ru": 1.02}, "r²SCAN": {"Ga": 0.31, "P": 0.65, "Ru": 1.04}, "PBEsol": {"Ga": 0.38, "P": 0.74, "Ru": 0.88}, "PBEsol on the mesh": {"Ga": 0.38, "P": 0.75, "Ru": 0.88}}, "isotopes": {"¹⁰¹Ru": {"I": "5/2", "γ/2π_MHz/T": -2.195, "Q_barn": 0.46, "natural_abundance_percent": 17.06, "tests_on_radicals": {"with pure d spin": {"all_electron_a_in_HSE06_MHz": 149, "VASP's_error_percent": {"HSE06": 1, "r²SCAN": 4, "PBEsol": 0}}}}, "⁶⁹Ga": {"I": "3/2", "γ/2π_MHz/T": 10.248, "Q_barn": 0.171, "natural_abundance_percent": 60.108, "tests_on_radicals": {"with s-like spin": {"all_electron_a_in_HSE06_MHz": 1783, "VASP's_error_percent": {"HSE06": 1, "r²SCAN": -4, "PBEsol": 1}}, "with pure p spin": {"all_electron_a_in_HSE06_MHz": -310, "VASP's_error_percent": {"HSE06": 6, "r²SCAN": 39, "PBEsol": 2}}, "VASP's_error_in_b_in_HSE06_percent": 3}}, "³¹P": {"I": "1/2", "γ/2π_MHz/T": 17.251, "natural_abundance_percent": 100.0, "tests_on_radicals": {"with s-like spin": {"all_electron_a_in_HSE06_MHz": 1159, "VASP's_error_percent": {"HSE06": 2, "r²SCAN": -4, "PBEsol": 3}}, "with pure p spin": {"all_electron_a_in_HSE06_MHz": 131, "VASP's_error_percent": {"HSE06": 14, "r²SCAN": -21, "PBEsol": 31}}, "VASP's_error_in_b_in_HSE06_percent": -1}}}, "about_the_shells": "No symmetry was imposed on the runs. The approximate point group has those of the crystal's operations that keep the nearby atoms within 0.07 Å (0.2 Å in a flexible network, if its bonds match), and the main spins and their couplings within 15%, in HSE06 or on a mesh if one was run. Spins and tensors are averaged over it, since the supercell and its k-point often have less symmetry than the defect. Where they split like nuclei by more than that, the group found is too low. A shell is the nuclei of one element that lie about as far from the defect's middle and whose principal values match within about 5% of the largest, by symmetry or by chance. Its values are their mean, and its place, neighbours and axis are those of one of them. Only the defect's own atoms, those with the most spin and the most strongly coupled are given, and none that lies nearly as close to the defect's image in the next cell. The values are for one frozen structure, whose spin can be gathered on fewer atoms than ESR finds. A real centre that hops or tunnels between like distortions shows their average, and one on another of the host's sites may differ.", "approximate_point_group": "C3v", "shells": [{"nucleus": "¹⁰¹Ru", "count": 1, "role": "the defect's own and the one with the most spin in HSE06", "place_Å": "0.00 0.00 0.00", "neighbours": "4 P at 2.27 to 2.32 Å", "spin_on_each_atom": {"HSE06": 1.142, "DD-PBE0": 1.02, "r²SCAN": 1.039, "PBEsol": 0.878, "PBEsol on the mesh": 0.876}, "spin_in_its_sphere_in_HSE06": {"s": 0.004, "p": 0.046, "d": 0.873, "f": -0.001}, "isotropic_a_MHz": {"HSE06": 36.6, "DD-PBE0": 28.6, "r²SCAN": 40.8, "PBEsol": 15.0, "PBEsol on the mesh": 15.1}, "core's_part_of_a_in_HSE06_MHz": 12.1, "axial_b_MHz": {"HSE06": 17.8, "DD-PBE0": 16.3, "r²SCAN": 15.5, "PBEsol": 14.4, "PBEsol on the mesh": 14.3}, "principal_values_in_HSE06_MHz": [72.2, 18.7, 18.7], "axis_of_b_in_HSE06": "-0.58 -0.58 0.58", "quadrupole_coupling_eQVzz/h_MHz": {"HSE06": 196, "DD-PBE0": 179, "r²SCAN": 181, "PBEsol": 157, "PBEsol on the mesh": 160}, "η_in_HSE06": 0.0}, {"nucleus": "⁶⁹Ga", "count": 6, "place_Å": "2.67 -2.77 0.02", "from_the_nearest_atom_with_the_most_spin_Å": 3.85, "neighbours": "4 P at 2.34 to 2.37 Å", "spin_on_each_atom": {"HSE06": 0.029, "DD-PBE0": 0.03, "r²SCAN": 0.029, "PBEsol": 0.032, "PBEsol on the mesh": 0.032}, "spin_in_its_sphere_in_HSE06": {"s": 0.008, "p": 0.009, "d": 0.007}, "isotropic_a_MHz": {"HSE06": 65.8, "DD-PBE0": 71.2, "r²SCAN": 71.1, "PBEsol": 74.4, "PBEsol on the mesh": 72.6}, "axial_b_MHz": {"HSE06": 2.61, "DD-PBE0": 2.57, "r²SCAN": 2.71, "PBEsol": 2.43, "PBEsol on the mesh": 2.43}, "principal_values_in_HSE06_MHz": [71.1, 63.7, 62.8], "axis_of_b_in_HSE06": "0.34 -0.43 0.83"}, {"nucleus": "³¹P", "count": 3, "place_Å": "1.26 1.28 1.44", "from_the_nearest_atom_with_the_most_spin_Å": 2.3, "neighbours": "1 Ru at 2.30 Å and 3 Ga at 2.33 to 2.37 Å", "spin_on_each_atom": {"HSE06": 0.115, "DD-PBE0": 0.126, "r²SCAN": 0.126, "PBEsol": 0.133, "PBEsol on the mesh": 0.134}, "spin_in_its_sphere_in_HSE06": {"s": 0.005, "p": 0.023, "d": 0.012}, "isotropic_a_MHz": {"HSE06": 51.4, "DD-PBE0": 50.9, "r²SCAN": 55.5, "PBEsol": 50.4, "PBEsol on the mesh": 49.6}, "axial_b_MHz": {"HSE06": 9.57, "DD-PBE0": 11.5, "r²SCAN": 11.3, "PBEsol": 12.6, "PBEsol on the mesh": 12.9}, "principal_values_in_HSE06_MHz": [70.6, 42.5, 41.2], "axis_of_b_in_HSE06": "0.54 0.54 0.65"}, {"nucleus": "⁶⁹Ga", "count": 3, "place_Å": "-2.71 -2.72 0.04", "from_the_nearest_atom_with_the_most_spin_Å": 3.84, "neighbours": "4 P at 2.37 to 2.38 Å", "spin_on_each_atom": {"HSE06": 0.02, "DD-PBE0": 0.021, "r²SCAN": 0.021, "PBEsol": 0.023, "PBEsol on the mesh": 0.024}, "spin_in_its_sphere_in_HSE06": {"s": 0.008, "p": 0.01, "d": 0.002}, "isotropic_a_MHz": {"HSE06": 59.0, "DD-PBE0": 63.7, "r²SCAN": 64.0, "PBEsol": 67.3, "PBEsol on the mesh": 67.0}, "axial_b_MHz": {"HSE06": 2.16, "DD-PBE0": 2.15, "r²SCAN": 2.37, "PBEsol": 2.08, "PBEsol on the mesh": 2.13}, "principal_values_in_HSE06_MHz": [63.3, 57.1, 56.6], "axis_of_b_in_HSE06": "0.47 0.47 0.74"}, {"nucleus": "³¹P", "count": 1, "place_Å": "-1.29 -1.32 1.32", "from_the_nearest_atom_with_the_most_spin_Å": 2.27, "neighbours": "1 Ru at 2.27 Å and 3 Ga at 2.36 to 2.37 Å", "spin_on_each_atom": {"HSE06": 0.019, "DD-PBE0": 0.031, "r²SCAN": 0.022, "PBEsol": 0.044, "PBEsol on the mesh": 0.045}, "spin_in_its_sphere_in_HSE06": {"s": -0.004, "p": -0.02, "d": 0.013}, "isotropic_a_MHz": {"HSE06": -39.6, "DD-PBE0": -28.6, "r²SCAN": -32.2, "PBEsol": -17.9, "PBEsol on the mesh": -17.8}, "axial_b_MHz": {"HSE06": -3.9, "DD-PBE0": -2.64, "r²SCAN": -3.47, "PBEsol": -1.56, "PBEsol on the mesh": -1.54}, "principal_values_in_HSE06_MHz": [-47.5, -35.7, -35.7], "axis_of_b_in_HSE06": "-0.58 -0.58 0.58"}, {"nucleus": "³¹P", "count": 6, "place_Å": "-4.15 1.32 -4.06", "from_the_nearest_atom_with_the_most_spin_Å": 5.95, "neighbours": "4 Ga at 2.35 to 2.37 Å", "spin_on_each_atom": {"HSE06": 0.021, "DD-PBE0": 0.024, "r²SCAN": 0.025, "PBEsol": 0.026, "PBEsol on the mesh": 0.027}, "spin_in_its_sphere_in_HSE06": {"s": 0.004, "p": 0.01}, "isotropic_a_MHz": {"HSE06": 35.4, "DD-PBE0": 39.0, "r²SCAN": 42.2, "PBEsol": 45.2, "PBEsol on the mesh": 43.3}, "axial_b_MHz": {"HSE06": 3.38, "DD-PBE0": 3.7, "r²SCAN": 3.77, "PBEsol": 3.96, "PBEsol on the mesh": 4.16}, "principal_values_in_HSE06_MHz": [42.1, 32.3, 31.8], "axis_of_b_in_HSE06": "0.60 -0.52 0.60"}, {"nucleus": "⁶⁹Ga", "count": 3, "place_Å": "2.63 2.65 0.08", "from_the_nearest_atom_with_the_most_spin_Å": 3.73, "neighbours": "4 P at 2.37 to 2.38 Å", "spin_on_each_atom": {"HSE06": 0.001, "DD-PBE0": 0.003, "r²SCAN": 0.001, "PBEsol": 0.004, "PBEsol on the mesh": 0.004}, "spin_in_its_sphere_in_HSE06": {"s": -0.002, "p": -0.003, "d": 0.003}, "isotropic_a_MHz": {"HSE06": -14.0, "DD-PBE0": -11.5, "r²SCAN": -14.0, "PBEsol": -8.76, "PBEsol on the mesh": -8.61}, "axial_b_MHz": {"HSE06": -0.82, "DD-PBE0": -0.65, "r²SCAN": -0.85, "PBEsol": -0.47, "PBEsol on the mesh": -0.48}, "principal_values_in_HSE06_MHz": [-15.6, -13.4, -12.9], "axis_of_b_in_HSE06": "-0.48 -0.48 0.74"}, {"nucleus": "³¹P", "count": 3, "place_Å": "-1.40 -4.11 4.12", "from_the_nearest_atom_with_the_most_spin_Å": 5.98, "neighbours": "4 Ga at 2.36 to 2.38 Å", "spin_on_each_atom": {"HSE06": 0.007, "DD-PBE0": 0.008, "r²SCAN": 0.008, "PBEsol": 0.01, "PBEsol on the mesh": 0.01}, "spin_in_its_sphere_in_HSE06": {"s": 0.001, "p": 0.003}, "isotropic_a_MHz": {"HSE06": 12.5, "DD-PBE0": 15.3, "r²SCAN": 15.8, "PBEsol": 19.7, "PBEsol on the mesh": 19.5}, "axial_b_MHz": {"HSE06": 1.05, "DD-PBE0": 1.24, "r²SCAN": 1.17, "PBEsol": 1.35, "PBEsol on the mesh": 1.37}, "principal_values_in_HSE06_MHz": [14.6, 11.5, 11.4], "axis_of_b_in_HSE06": "-0.50 -0.61 0.61"}], "agreement_between_methods": {"about": "Each is against HSE06. The overlap is 1 − Σ|s − s′|/Σ(|s| + |s′|) over all atoms, and is 1 where their spins are the same. The counts and the mean are over the shells above that have a principal value of 5 MHz or more in HSE06, and the mean is of the changes' sizes, in the principal value whose axis lies nearest to that of HSE06's largest.", "DD-PBE0": {"overlap_of_the_atoms'_spins": 0.94, "shells_with_the_same_sign_of_a": "8 of 8", "same_strongest_shell": false, "mean_change_in_the_largest_principal_value_percent": 14}, "r²SCAN": {"overlap_of_the_atoms'_spins": 0.95, "shells_with_the_same_sign_of_a": "8 of 8", "same_strongest_shell": false, "mean_change_in_the_largest_principal_value_percent": 11}, "PBEsol": {"overlap_of_the_atoms'_spins": 0.87, "shells_with_the_same_sign_of_a": "8 of 8", "same_strongest_shell": false, "mean_change_in_the_largest_principal_value_percent": 30}}, "host_crystal": {"space_group": "F-43m", "primitive_cell_Å": ["2.7260 -2.7260 0.0000", "-2.7260 0.0000 -2.7260", "2.7260 2.7260 0.0000"], "supercell_matrix": [[-3, -6, -3], [-3, 0, 3], [-3, 0, -3]], "nearest_image_Å": 16.4}, "run_times": ["a rough start in PBEsol or PBEsol+U, an HSE06 relaxation, and the couplings in HSE06 and then in the three other methods, and in PBEsol on a mesh, in VASP (216 atoms): 23,123 s on 32 vCPUs (AMD EPYC).", "a rough start in PBEsol or PBEsol+U and an HSE06 relaxation of the other state, in VASP (216 atoms): 24,115 s on 32 vCPUs (AMD EPYC)."]}